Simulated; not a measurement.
{"formula": "MoF5", "space_group": "C2/m", "property": "relaxed structure and ground state", "method": {"name": "r²SCAN+U+rVV10 (U = 2.7 eV on Mo)", "program": "dft", "in_general": "The crystal is relaxed with density functional theory in a plane-wave PAW code, using r²SCAN+U+rVV10, with spin. That is r²SCAN, a meta-GGA functional, with the nonlocal rVV10 term for dispersion forces and Dudarev's U of 1.4 eV on Ti, 1 eV on V, 1 eV on Cr, 1.7 eV on Mn, 2.5 eV on Fe, 2.3 eV on Co, 2.4 eV on Ni, 2.7 eV on Mo and 3 eV on W. DFT starts from a learned potential's guess (PET-MAD or PET-OMat) where that lies near the starting structure, and from the starting structure too where the guess goes far. A few collinear magnetic orders are tried wherever a moment survives, and the relaxation keeps the starting symmetry unless such an order, or an order of the orbitals, lowers it. All this is at 0 K, for perfectly ordered crystals, without zero-point energy or spin–orbit coupling. Each U acts on the metal's d orbitals, made orthogonal to its neighbours' orbitals. Shinagawa et al. fitted the values to oxides' enthalpies and cathodes' voltages (2026, arXiv:2611.35542), and we refitted V's and Fe's to measured enthalpies, since theirs act on other orbitals and are too strong on these. With a U the d electrons can settle in several states. So where a magnetic ion's electrons have a choice of orbitals, or a magnet has little or no gap, the DFT code searches for the lowest state within the cell. Where its orbitals have less symmetry than the crystal, the atoms are free to follow. Bonding puts some charge into orbitals that are formally empty, most often under 0.4 of an electron for each orbital and spin, but up to about 0.75 in those that point at the anions around trivalent or tetravalent Mn or Ni. So a d shell's printed occupations add up to more than its ion's count, by about 0.3 for a divalent ion in an oxide, 1 for a trivalent one, 2 for a tetravalent one, and 2 to 4.5 where it is formally empty.", "caveats": ["The reference energies of O₂, F₂, Cl₂ and each metal with a U, and most values of U, were fitted to measured formation enthalpies, which may have included this crystal's."]}, "caution": "Some of these results are doubtful; see the notes after them.", "values": {"volume_Å3_per_atom": 13.34, "density_g_per_cm3": 3.96, "formation_energy_eV_per_atom": -2.616, "band_gap_eV": 1.82, "least_direct_gap_eV": 1.82, "magnetic_order": "ferrimagnetic", "net_spin_moment_μB_per_formula_unit": 0.0, "largest_atomic_spin_moment_μB": 0.49}, "structure": {"cell": {"a": 9.359, "b": 14.082, "c": 4.917, "beta": 98.99}, "sites": [["Mo", "4g", 0, 0.207, 0], ["Mo", "4i", 0.2605, 0, 0.7447], ["F", "4i", 0.1286, 0, 0.4309], ["F", "4i", 0.3427, 0, 0.1045], ["F", "8j", 0.1118, 0.1879, 0.332], ["F", "8j", 0.118, 0.2967, 0.8776], ["F", "8j", 0.1275, 0.1025, 0.8697], ["F", "8j", 0.1249, 0.4058, 0.3631]], "relaxed_in": "r²SCAN+U+rVV10 (U = 2.7 eV on Mo)", "starting_structure": "a calculated one from the Materials Project", "before_relaxation": {"space_group": "C2/m", "cell": {"a": 9.505, "b": 14.109, "c": 5.052, "beta": 96.62}, "sites": [["Mo", "4g", 0, 0.2069, 0], ["Mo", "4i", 0.2596, 0, 0.7422], ["F", "4i", 0.1328, 0, 0.4434], ["F", "4i", 0.3372, 0, 0.0886], ["F", "8j", 0.1055, 0.1878, 0.3192], ["F", "8j", 0.1186, 0.2966, 0.8807], ["F", "8j", 0.1272, 0.1024, 0.8696], ["F", "8j", 0.1272, 0.4053, 0.3667]]}}, "notes_on_the_results": {"notes": ["Relaxed MoF₅: space group C2/m, 24 atoms in the primitive cell, 13.34 Å³ per atom, 3.96 g/cm³", "Neighbours: Mo1 has 6 F (2 at 1.82, 2 at 1.84 and 2 at 2.06 Å) [MoF₆ octahedron, uneven bonds, angles 84 to 96°]. Mo2 has 6 F (2 at 1.82, 2 at 1.84 and 2 at 2.06 Å) [MoF₆ octahedron, uneven bonds, angles 84 to 96°]. F1, F2, F3, F4 and F6 have 1 Mo at 1.82 to 1.84 Å. F5 has 2 Mo at 2.06 Å (178° apart).", "The strongest bonds, judged by their lengths, form separate Mo₄F₂₀ groups, and the shortest contact between those is F–F at 2.60 Å.", "Formation energy: −2.616 eV per atom, from Mo's fitted energy and F₂'s fitted energy.", "Magnetism: ferrimagnetic, with no net moment. Its opposed Mo moments are equal, as in an antiferromagnet, and it counts as ferrimagnetic only because no symmetry relates their sites. Spins are opposed in all of the Mo1–Mo2 pairs at 4.12 Å and in all at 4.77 Å. The pairs that F bridges at over 140° are Mo–F–Mo at 4.12 Å (178°), all opposed. The moments within atomic spheres, whose radii are about 0.4 of each atom's shortest bond and so grow with it, are Mo1 0.49, Mo2 −0.49, F4 0.05, F6 −0.05 μB.", "No state is clearly lower than this one, of those found from 23 collinear starts. On the structure relaxed from parallel spins, rougher runs with fewer k-points give the states these energies in meV per Mo, by the share of pairs that are opposed: all of Mo1–Mo2 at 4.13 Å, all at 4.77 Å and all of Mo1–Mo1 at 4.92 Å, −16.1; all of Mo1–Mo2 at 4.13 Å, half at 4.77 Å and none of Mo1–Mo1 at 4.92 Å, −16.1; all of Mo1–Mo2 at 4.13 Å, none at 4.77 Å and all of Mo1–Mo1 at 4.92 Å, −16.1; this order (all of Mo1–Mo2 at 4.13 Å, all at 4.77 Å and none of Mo1–Mo1 at 4.92 Å), −15.9; parallel, 0. With each relaxed and with the full k-points, this state lies 16.3 meV per Mo below parallel spins. The order that is lowest in the list has no final run to set against this one, so the pattern of the opposed spins is in doubt. The list leaves out further states, from −15.9 up.", "Occupations of the d shells' natural orbitals, out of 1 for each spin, with U = 2.7 eV on Mo: Mo1, majority 0.97, 0.35, 0.31, 0.29 × 2 and minority 0.32, 0.31, 0.26 × 2, 0.21; Mo2, majority 0.97, 0.35, 0.31, 0.29 × 2 and minority 0.32, 0.31, 0.26 × 2, 0.21.", "These electrons may settle in several states, and this is the lowest that a search found in this cell.", "Band gap (r²SCAN+U+rVV10): 1.82 eV, direct, at the zone-boundary point k = (0.5, 0.5, −0.5). Both edges belong to the spin of the negative moments. The valence bands are as high at the zone-boundary point k = (0, 1, 0), to within 0.01 eV. Here k is in the reciprocal axes of the conventional cell."], "on_the_method": {"caveats": ["The order that is lowest in the list has no final run to set against this one, so the pattern of the opposed spins is in doubt."]}}, "run_times": {"this_calculation": ["r²SCAN+U+rVV10 single point, 27 runs (spin-polarised): from 5 s (24 atoms, 24 k-points, light settings) to 29 s (48 atoms, 12 k-points, light settings) on 16 vCPUs, summing to 3.9 min.", "r²SCAN+U+rVV10 single point, 3 runs (24 atoms, light settings): from 7 s (24 k-points) to 11 s (16 k-points, spin-polarised) on 4 vCPUs (AMD EPYC), summing to 28 s.", "r²SCAN+U+rVV10 search for the lowest filling of the orbitals, 2 runs (24 atoms, 9 k-points, spin-polarised, light settings): 16 s to 2.8 min each on 4 vCPUs (AMD EPYC).", "r²SCAN+U+rVV10 relaxation, 6 runs (spin-polarised): from 15 s (24 atoms, 36 k-points, 7 steps) to 41 s (48 atoms, 4×4×4 k-mesh, 2 steps) on 16 vCPUs (AMD EPYC), summing to 2.4 min.", "r²SCAN+U+rVV10 single point with band energies, 2 runs (24 atoms, 128 k-points, spin-polarised): 17 s (bands at 62 k-points) and 67 s (bands at 90 k-points) on 16 vCPUs.", "Together these used 2.3 vCPU-hours."]}}